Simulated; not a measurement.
{"formula": "Y2Ir4GeSi3", "space_group": "P-4m2", "property": "optical response and colour of a metal", "method": {"name": "r²SCAN", "program": "dft", "known_error": "In our tests on 21 metals, its reflectance near 633 nm missed the measured one by 4 percentage points in the median, but by 19 to 28 in copper, TiN and AuAl₂, and in an earlier test by 38 in VN."}, "notes": ["The spectrum is that of independent particles, without local fields or spin–orbit coupling. The free electrons' damping isn't calculated, but taken as 0.1 eV. The transitions between bands are smeared by 0.1 eV, and their lifetimes, which would smooth peaks and dips, are left out.", "A reflectance is a flat surface's at normal incidence, and the colour is that of its mirror reflection in daylight. They and ε are means over polarisations. The film is free-standing and has that mean ε, and the sunlight is AM1.5G. The sphere is far smaller than the wavelength, and a value for a range is a mean over photon energy.", "The lowest plasmon is taken as the first energy at which ε₁ rises through zero with an ε₂ under 2, or under 5 if that zero is sharp. The strongest peak of energy loss can lie far higher. Over 8 eV ε₁ often grazes zero, so the plasmon can be many eV wide, and another zero could have counted. Its energy hasn't been tested against measurement."], "values": {"unscreened_plasma_energy_of_free_electrons_eV": 4.03, "least_unscreened_plasma_energy_over_polarisations_eV": 2.18, "polarisation_of_plasmon_and_onset": "across c", "lowest_plasmon_eV": 19.56, "interband_onset_eV": null, "reflectance_percent": {"450 nm": 43, "550 nm": 49, "633 nm": 54, "650 nm": 54}, "permittivity_at_633_nm": {"ε1": -1.2, "ε2": 18}, "interband_ε2": {"0.5 eV": 42, "0.75 eV": 29, "1 eV": 35, "1.25 eV": 31, "1.5 eV": 20, "2 eV": 17, "3 eV": 12, "5 eV": 8.8}, "plasmonic_quality_−ε1/ε2_at_633_nm": 0.07, "colour_CIELAB": {"L*": 76, "a*": 1, "b*": 6, "C*": 6}, "sunlight_absorbed_by_an_opaque_piece_percent": 45, "daylight_through_a_10_nm_film_percent": 29, "width_of_hyperbolic_range_eV": 0.0, "absorption_of_a_small_sphere_in_water_um2_per_um3": {"400 to 700 nm": 17, "700 to 1350 nm": 6.2}, "mean_interband_ε2_from_800_to_2500_nm": 31}, "structure": {"cell": {"a": 4.13, "c": 9.867}, "sites": [["Y", "2g", 0, 0.5, 0.2523], ["Ir", "1a", 0, 0, 0], ["Ir", "1b", 0.5, 0.5, 0], ["Ir", "2g", 0, 0.5, 0.6331], ["Ge", "1c", 0.5, 0.5, 0.5], ["Si", "1d", 0, 0, 0.5], ["Si", "2g", 0, 0.5, 0.871]], "relaxed_in": "r²SCAN", "starting_structure": "a calculated one from the Alexandria database"}, "ground_state": {"method": "r²SCAN", "program": "dft", "energy_above_hull_meV_per_atom": 21, "magnetic_order": "none"}, "notes_on_the_results": {"notes": ["The free electrons' plasma energy is 4.03 eV (4.7 across c and 2.2 along c). The plasmon is given for light polarised across c, where the crystal conducts best. That polarisation's ε₁ first rises through zero at 1.46 eV, but with an ε₂ of 15 that is too damped to count as a plasmon. The lowest zero that is sharp, or has little loss, is the plasmon at 19.56 eV.", "Up to 8 eV, the mean ε₂ of the transitions between bands has a local peak of 36 at 1.1 eV. For light polarised across c, the ε₂ of the transitions between bands is already over 1 at 0.3 eV, the lowest energy that is looked at, so no onset is given. A clear window, in which it stays under 1 just above the plasmon, is looked for only where the plasmon lies under 5 eV.", "At 633 nm, by axis, ε is 4.4 + 17i across c and −12 + 18i along c. Depending on the polarisation, it reflects 48% across c and 68% along c, a contrast of 20 points.", "The absorption of a small sphere of it in water has no strong, clear peak between 0.5 and 5 eV, but rises to 43 μm² per μm³ by 5 eV. The sphere's plasmon needs ε₁ near −3.5 and a small ε₂.", "From 1.46 eV to 2.55 eV, ε₁ is negative for one polarisation and positive for another, and that is the widest of several such stretches. But to count as hyperbolic it has to be larger in size than ε₂ in both, and no such range is 0.05 eV wide. Within that stretch it comes nearest at 1.84 eV, where ε is 5.2 + 16i across c and −13 + 27i along c."]}, "run_times": {"this_property": ["r²SCAN single point with independent-particle optics (10 atoms, 384 k-points, 192-point k-mesh for the optics, 142 bands, k·p interpolation between the k-points): 91 s on 4 vCPUs (AMD EPYC)."]}}